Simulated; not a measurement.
{"formula": "CsPm3F10", "space_group": "Fm-3m", "property": "band gap", "method": {"name": "HSE06, without phonons or spin–orbit coupling", "program": "our DFT code"}, "notes": ["Real 4f levels can lie within the gap, and absorb light below it.", "The remaining notes are on the crystal's structure and ground state.", "Pm is calculated as trivalent, with its 4f electrons held in the core, so their moment and levels are left out. Its PAW file is pslibrary's, regenerated with an added f projector that was set by agreement with VASP."], "structure": {"cell": {"a": 12.039}, "sites": [["Cs", "8c", 0.25, 0.25, 0.25], ["Pm", "24e", 0.2604, 0, 0], ["F", "32f", 0.391, 0.391, 0.391], ["F", "48h", 0, 0.1652, 0.1652]], "relaxed_in": "r²SCAN", "starting_structure": "a calculated one from the Alexandria database"}, "values": {"band_gap_eV": 9.13, "gap_type": "direct", "valence_top_at": "Γ", "conduction_bottom_at": "Γ", "least_direct_gap_eV": 9.13}, "ground_state": {"method": "r²SCAN", "program": "our DFT code", "energy_above_hull_meV_per_atom": 0, "band_gap_eV": 7.63, "magnetic_order_without_4f_moments": "none"}, "notes_on_the_results": {"on_the_method": {"known_error": "In our tests on 19 halides to which it gave over 6 eV, HSE06 was 2 eV narrower than the measured gap on average."}}, "run_times": {"this_property": ["Our DFT code, HSE06 single point with band energies (28 atoms, 16 k-points, bands at 2 k-points): 1.8 min on 16 vCPUs (Intel Xeon)."]}}